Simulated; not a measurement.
{"formula": "TaCuAu4", "space_group": "P4/mmm", "property": "electric field gradients and quadrupole couplings", "method": {"name": "r²SCAN", "program": "dft", "known_error": "These runs use's own PAW data, which differ from the ground state's."}, "notes": ["The gradients are for atoms at rest. Vzz is the tensor's principal value of largest size. A coupling is the size of eQVzz/h, for the isotope's tabulated quadrupole moment Q (Stone, IAEA, INDC(NDS)-0833, 2021). A site's number counts its element's sites in the structure's order.", "Spin–orbit coupling is left out, which can move the gradients at and beside Ta and Au. In our tests it moved some heavy elements' by next to nothing, and Bi's in Bi₂Se₃ by over half."], "caution": "Some of these results are doubtful; see the notes after them.", "structure": {"cell": {"a": 2.926, "c": 11.553}, "sites": [["Ta", "1a", 0, 0, 0], ["Cu", "1d", 0.5, 0.5, 0.5], ["Au", "2g", 0, 0, 0.3542], ["Au", "2h", 0.5, 0.5, 0.1703]], "relaxed_in": "r²SCAN", "starting_structure": "a calculated one from the Alexandria database"}, "values": {"sites": {"Ta": {"Vzz_1e21_V_per_m2": 11.6, "asymmetry": 0.0, "isotope": "181Ta", "quadrupole_coupling_size_MHz": 893, "highest_NQR_line_MHz": 191}, "Cu": {"Vzz_1e21_V_per_m2": -0.82, "asymmetry": 0.0, "isotope": "63Cu", "quadrupole_coupling_size_MHz": 4.34, "highest_NQR_line_MHz": 2.17}, "Au1": {"Vzz_1e21_V_per_m2": 5.57, "asymmetry": 0.0, "Vzz_axis": "along c", "isotope": "197Au", "quadrupole_coupling_size_MHz": 73.7, "highest_NQR_line_MHz": 36.9}, "Au2": {"Vzz_1e21_V_per_m2": -6.92, "asymmetry": 0.0, "Vzz_axis": "along c", "isotope": "197Au", "quadrupole_coupling_size_MHz": 91.5, "highest_NQR_line_MHz": 45.7}}}, "ground_state": {"method": "r²SCAN", "program": "dft", "energy_above_hull_meV_per_atom": 2, "magnetic_order": "none"}, "notes_on_the_results": {"notes": ["At Au1, a coarser mesh of k-points changes the gradient by 7%.", "By Löwdin's projections in the DFT code, Au1's d orbitals hold 9.77 electrons, and dxy + dx²−y² − (dxz + dyz)/2 − dz² is 0.00, with z along the axis of Vzz; Au2's d orbitals hold 9.60 electrons, and dxy + dx²−y² − (dxz + dyz)/2 − dz² is +0.04, with z along the axis of Vzz. These counts move charge from anions to cations, so they compare only between sites with like neighbours, and to about 0.03 electron. A positive imbalance makes Vzz more positive, but uneven p orbitals, which aren't counted, often outweigh it.", "The gradient at Au1 and Au2 is less sure than the known error says. Those of linear gold(I) were 11 to 38% too small, and those of square-planar gold(III) up to 1.9 mm/s off, most of all where the measured one is near zero.", "At Ta and Cu, a coarser mesh of k-points may change the gradient by up to a quarter, or by 0.04 × 10²¹ V/m² where it is small."]}, "run_times": {"this_property": ["r²SCAN single point with electric field gradients (6 atoms, 3,920 k-points): 2.0 min on 4 vCPUs (Intel Xeon).", "r²SCAN single point with electric field gradients on a coarser k-mesh as a check (6 atoms, 1,800 k-points): 57 s on 4 vCPUs (Intel Xeon).", "r²SCAN single point (6 atoms, 864 k-points): 21 s on 4 vCPUs (AMD EPYC).", "Together these used 13 vCPU-minutes."]}}